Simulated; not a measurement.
{"material": "amorphous SiO₂/largely crystalline HfO₂ with an oxide layer of 50% C and 50% Y", "family": "dipole layers between amorphous silica and largely crystalline hafnia", "design": {"dopant": "Y", "codopant": "C", "share": 50}, "added_cations_1e14_per_cm2": {"C": 3.63, "Y": 3.63}, "method": "Learned potentials made this structure. NEP89 quenched the two films, and PET-MAD relaxed them, and then, with every mass set to 25 u, melted the middle of the stack at 5000 K, held it at 3200 K for 4.5 ps, cooled it to 1400 K in 9 ps and then to 100 K, and relaxed it. r²SCAN at 500 eV (PAW, Γ point, dipole correction) then relaxed it for up to 12 steps, towards 0.12 eV/Å. Atoms tagged 0 stayed where the potentials put them, and those tagged 2 moved as one body. The undoped stacks' and crystalline oxides' values were calculated beforehand in the DFT code, with the same PAW files. A threshold shift is the vacuum step of a blank, which is the same stack with a layer of HfO₂, less this stack's. In trials with C alone, no chain of bonds joined the silica to the hafnia in 12 of 16 cells. The shift of such a cell is that of two separate faces with the oxide between them, and not of a bonded gate stack. About half of the carbon was free CO₂.", "check_against_measurements": "This method missed its check: for six elements, differences between mean shifts were 0.32 V off, where 0.25 was allowed and predicting no change gives 0.44. That supports a large change's direction, and not its size. The other quantities are unchecked. No measured shift was compared for C. Measured with Y alone, in other stacks: −0.14 V for 0.1 nm of its oxide, and −0.22 V for 0.7 nm (Zheng et al., IEEE Transactions on Electron Devices, 2022).", "limits": "There is no silicon channel, gate metal or fixed charge, and the layer was put at the interface by hand. The potentials have no explicit long-range electrostatics. PET-MAD's energies favour large dipoles more than r²SCAN's do, so it probably exaggerates differences between layers. The slab's free faces can set its gap. The melt's height is fixed by an assumed volume for each oxide, which the added thickness mostly repeats.", "note": "This is one small glass. Its step scatters from glass to glass by 0.6 to 1.2 V, depending on the layer, so only the mean of many is a prediction. A state's shares are as the DFT code divides it among the atoms, and another division would give other shares.", "zero_of_the_shifts": "The blank only adds HfO₂ to HfO₂, which should shift nothing, yet its vacuum step lies 0.26 ± 0.05 V from that of the stack with no layer, for an unknown cause. So the zero of these shifts is unsure by about that much, and those from the blank were mostly more negative than the measured ones.", "threshold_shift_of_all_cells_V": {"mean": -0.481, "standard_error": 0.088, "cells": 124, "mean_from_the_stack_with_no_layer": -0.215}, "r2SCAN": {"vacuum_step_hafnia_less_silica_eV": -1.494, "slab_gap_eV": 3.764, "highest_filled_state_shares": {"Si": 0.02, "O": 0.95, "Hf": 0.0, "Y": 0.02, "C": 0.0}, "lowest_empty_state_shares": {"Si": 0.0, "O": 0.4, "Hf": 0.6, "Y": 0.0, "C": 0.0}, "threshold_shift_V": 0.246, "largest_force_left_eV_per_angstrom": 0.237, "dopants": {"C": {"effective_coordination_number": 2.7, "oxygen_bond_angstrom": 1.252, "share_of_its_oxygens_on_Si": 0.09, "share_of_its_oxygens_on_Hf": 0.27}, "Y": {"effective_coordination_number": 5.07, "oxygen_bond_angstrom": 2.261, "share_of_its_oxygens_on_Si": 0.26, "share_of_its_oxygens_on_Hf": 0.47}}, "Si_O_Si_bridges": 45, "oxygens_on_one_Si": 6, "O_O_bonds": 0}, "structure_from_the_learned_potentials": {"cell_angstrom": [10.5, 10.5, 30.0], "elements": "Si O O O O O O Si O Si O O Si O Si Si O O O O O O O Si O Si Si Si O Si O O Si O Si O O O Si Si O O O O O O Si Si O O O O O O Si Si O O O O O Si Si O O O O Si O Si O Si Hf O O Hf O O Hf Hf Hf O O Hf O O Hf O O O O O O Hf Hf O O Hf O O O O O O O O Hf O O Hf O O Hf Hf O O Hf O O O O O O Hf O Hf O O O Hf O O O Hf Hf Hf Hf O O O O O Hf Hf Y O O O O C O O O O O Y O C Y C O O C O Y O", "tags": "1110101010101110100110010101011000111110100101100001110011010011010000012111122211122211212122121112111211122212212212112221211112122121212122221111111111111111111111", "positions_angstrom": [[7.042, 3.45, 13.574], [2.302, 10.224, 11.568], [1.21, 5.941, 13.729], [4.388, 4.452, 6.231], [2.318, 7.633, 11.981], [7.135, 4.186, 6.164], [1.812, 2.286, 11.926], [8.097, 5.47, 6.54], [4.831, 3.75, 10.914], [2.338, 1.19, 5.976], [6.167, 1.529, 9.96], [5.652, 2.505, 7.609], [5.485, 7.307, 9.798], [6.964, 6.628, 9.969], [8.945, 4.835, 11.696], [0.326, 8.301, 8.601], [7.929, 8.754, 11.673], [5.387, 7.601, 8.209], [7.51, 8.94, 7.142], [5.98, 9.873, 13.12], [3.662, 5.494, 12.657], [2.685, 3.723, 7.944], [7.8, 0.941, 7.733], [1.176, 3.45, 10.961], [9.202, 10.196, 5.587], [5.506, 2.303, 11.231], [0.176, 9.542, 5.918], [2.632, 6.635, 13.187], [9.549, 5.746, 5.839], [2.868, 1.206, 11.33], [9.258, 6.422, 11.601], [5.148, 8.707, 5.947], [6.307, 1.23, 8.38], [0.181, 9.492, 7.532], [1.543, 8.828, 11.234], [8.533, 3.692, 17.3], [9.498, 8.136, 9.536], [4.309, 6.254, 10.201], [7.352, 5.233, 9.264], [5.132, 10.328, 6.203], [8.318, 4.342, 13.095], [1.743, 5.409, 6.003], [5.978, 4.854, 8.445], [2.31, 4.584, 10.697], [0.517, 6.892, 7.81], [3.228, 1.615, 9.781], [3.824, 5.011, 11.093], [0.481, 6.482, 6.236], [0.49, 7.967, 5.451], [2.345, 2.781, 5.518], [3.814, 0.568, 5.658], [5.469, 8.573, 10.793], [1.557, 8.607, 9.623], [10.347, 4.053, 11.556], [2.765, 4.144, 6.373], [6.256, 7.944, 6.878], [7.958, 4.343, 10.472], [6.169, 7.246, 13.0], [8.501, 5.274, 8.115], [4.333, 1.405, 12.029], [6.557, 0.323, 5.541], [7.849, 10.387, 6.471], [6.374, 8.626, 12.209], [0.025, 8.782, 11.795], [1.267, 0.123, 5.346], [0.922, 2.719, 9.526], [5.297, 0.058, 7.829], [2.272, 2.344, 8.689], [1.971, 1.234, 7.559], [5.749, 4.013, 7.055], [7.004, 6.656, 6.26], [9.224, 7.993, 11.149], [10.043, 2.227, 24.219], [3.917, 9.827, 15.746], [4.86, 4.096, 20.237], [1.035, 5.709, 20.48], [8.48, 7.54, 17.272], [3.645, 3.976, 24.645], [2.202, 7.475, 23.124], [4.793, 5.724, 24.211], [6.028, 5.652, 20.561], [1.714, 8.72, 18.569], [4.863, 7.305, 20.338], [10.041, 5.726, 24.227], [6.043, 5.725, 22.627], [6.085, 0.474, 24.593], [0.848, 9.089, 20.351], [1.612, 0.41, 20.838], [8.893, 7.478, 24.654], [9.544, 2.076, 19.898], [8.896, 0.483, 24.653], [10.415, 4.533, 19.309], [8.894, 3.975, 24.649], [4.792, 9.222, 24.217], [8.395, 7.698, 19.341], [0.792, 9.22, 22.642], [8.62, 0.835, 17.315], [5.294, 9.371, 17.154], [6.532, 8.001, 16.248], [0.836, 3.978, 24.592], [7.288, 7.597, 21.011], [0.44, 9.938, 15.717], [1.892, 3.935, 21.048], [3.32, 9.223, 22.83], [7.34, 3.93, 21.021], [4.679, 0.711, 20.685], [3.326, 7.559, 19.057], [8.572, 2.228, 22.83], [0.836, 0.477, 24.592], [7.458, 7.477, 23.12], [3.624, 4.436, 16.397], [3.645, 7.475, 24.644], [10.044, 9.226, 24.229], [8.527, 3.893, 19.198], [8.571, 9.229, 22.843], [3.317, 5.725, 22.828], [7.306, 2.235, 16.709], [0.799, 2.226, 22.636], [3.987, 7.532, 17.181], [7.204, 0.456, 20.991], [0.791, 5.73, 22.64], [3.324, 2.224, 22.835], [6.086, 3.982, 24.592], [5.746, 2.339, 20.582], [3.645, 0.473, 24.648], [5.679, 9.476, 20.532], [7.531, 5.764, 19.168], [4.027, 2.478, 15.412], [6.981, 2.238, 18.95], [7.459, 0.478, 23.125], [2.112, 7.525, 20.961], [8.57, 5.728, 22.839], [6.085, 7.471, 24.588], [8.338, 0.563, 19.194], [7.456, 3.978, 23.12], [1.025, 2.265, 20.253], [4.792, 2.225, 24.224], [10.126, 7.176, 20.214], [6.046, 2.231, 22.641], [9.54, 9.521, 19.636], [0.835, 7.477, 24.602], [6.046, 9.221, 22.635], [2.207, 3.974, 23.119], [2.208, 0.474, 23.121], [2.331, 8.402, 16.109], [6.966, 9.328, 18.894], [1.699, 2.469, 18.476], [0.779, 4.36, 15.248], [7.296, 2.306, 14.713], [0.149, 0.549, 15.479], [4.37, 9.407, 18.931], [5.842, 4.37, 14.025], [6.072, 0.551, 16.485], [6.637, 2.447, 12.339], [5.523, 3.384, 16.817], [1.631, 4.277, 17.407], [3.328, 7.322, 14.444], [7.58, 7.196, 16.417], [5.188, 0.78, 14.448], [4.396, 3.407, 16.194], [2.277, 5.817, 18.893], [7.597, 6.167, 15.731], [1.021, 5.549, 15.0], [10.406, 1.634, 15.21], [5.465, 6.311, 14.694], [1.122, 6.422, 15.94]]}, "structure_after_r2SCAN": {"cell_angstrom": [10.5, 10.5, 30.0], "elements": "Si O O O O O O Si O Si O O Si O Si Si O O O O O O O Si O Si Si Si O Si O O Si O Si O O O Si Si O O O O O O Si Si O O O O O O Si Si O O O O O Si Si O O O O Si O Si O Si Hf O O Hf O O Hf Hf Hf O O Hf O O Hf O O O O O O Hf Hf O O Hf O O O O O O O O Hf O O Hf O O Hf Hf O O Hf O O O O O O Hf O Hf O O O Hf O O O Hf Hf Hf Hf O O O O O Hf Hf Y O O O O C O O O O O Y O C Y C O O C O Y O", "tags": "1110101010101110100110010101011000111110100101100001110011010011010000012111122211122211212122121112111211122212212212112221211112122121212122221111111111111111111111", "positions_angstrom": [[7.217, 3.506, 13.54], [2.362, 10.246, 11.518], [1.47, 6.152, 13.879], [4.388, 4.452, 6.231], [2.478, 7.696, 11.984], [7.135, 4.186, 6.164], [1.89, 2.298, 11.925], [8.097, 5.47, 6.54], [4.932, 3.769, 10.905], [2.338, 1.19, 5.976], [6.225, 1.537, 9.965], [5.652, 2.505, 7.609], [5.521, 7.316, 9.802], [6.992, 6.626, 9.961], [9.041, 4.878, 11.626], [0.326, 8.301, 8.601], [8.021, 8.78, 11.682], [5.387, 7.601, 8.209], [7.51, 8.94, 7.142], [6.125, 9.913, 13.098], [3.745, 5.474, 12.62], [2.685, 3.723, 7.944], [7.8, 0.941, 7.733], [1.248, 3.448, 10.95], [9.202, 10.196, 5.587], [5.573, 2.316, 11.236], [0.176, 9.542, 5.918], [2.882, 6.719, 13.182], [9.549, 5.746, 5.839], [2.943, 1.223, 11.312], [9.358, 6.452, 11.535], [5.148, 8.707, 5.947], [6.307, 1.23, 8.38], [0.181, 9.492, 7.532], [1.636, 8.828, 11.208], [9.358, 3.599, 17.122], [9.508, 8.19, 9.532], [4.346, 6.261, 10.181], [7.359, 5.227, 9.259], [5.132, 10.328, 6.203], [8.436, 4.425, 13.036], [1.743, 5.409, 6.003], [5.978, 4.854, 8.445], [2.396, 4.551, 10.643], [0.517, 6.892, 7.81], [3.274, 1.647, 9.763], [3.89, 5.006, 11.065], [0.481, 6.482, 6.236], [0.49, 7.967, 5.451], [2.345, 2.781, 5.518], [3.814, 0.568, 5.658], [5.537, 8.55, 10.841], [1.59, 8.571, 9.604], [10.439, 4.095, 11.531], [2.765, 4.144, 6.373], [6.256, 7.944, 6.878], [8.013, 4.351, 10.455], [6.334, 7.26, 13.072], [8.501, 5.274, 8.115], [4.405, 1.419, 12.013], [6.557, 0.323, 5.541], [7.849, 10.387, 6.471], [6.478, 8.615, 12.237], [0.128, 8.776, 11.79], [1.267, 0.123, 5.346], [0.934, 2.695, 9.541], [5.297, 0.058, 7.829], [2.272, 2.344, 8.689], [1.971, 1.234, 7.559], [5.749, 4.013, 7.055], [7.004, 6.656, 6.26], [9.308, 8.029, 11.145], [10.955, 2.154, 24.062], [4.52, 9.873, 15.763], [5.754, 4.001, 20.13], [1.902, 5.634, 20.327], [9.174, 7.42, 17.086], [4.557, 3.903, 24.489], [3.115, 7.402, 22.967], [5.706, 5.652, 24.055], [6.926, 5.548, 20.409], [2.579, 8.637, 18.432], [5.758, 7.181, 20.156], [10.953, 5.654, 24.07], [6.955, 5.652, 22.47], [6.997, 0.401, 24.436], [1.699, 9.008, 20.21], [2.469, 0.33, 20.679], [9.805, 7.405, 24.497], [10.414, 1.98, 19.681], [9.809, 0.41, 24.497], [11.28, 4.46, 19.151], [9.806, 3.902, 24.492], [5.704, 9.149, 24.06], [9.264, 7.623, 19.16], [1.705, 9.147, 22.485], [9.371, 0.768, 17.075], [6.02, 9.36, 17.007], [7.296, 8.077, 16.051], [1.748, 3.905, 24.435], [8.186, 7.546, 20.844], [1.115, 9.95, 15.406], [2.758, 3.865, 20.898], [4.233, 9.15, 22.673], [8.247, 3.837, 20.865], [5.586, 0.61, 20.555], [4.201, 7.447, 18.908], [9.484, 2.155, 22.673], [1.749, 0.404, 24.435], [8.37, 7.404, 22.963], [4.481, 4.622, 16.407], [4.557, 7.402, 24.488], [10.956, 9.153, 24.072], [9.398, 3.804, 19.014], [9.483, 9.156, 22.686], [4.229, 5.652, 22.672], [8.034, 2.199, 16.573], [1.712, 2.153, 22.48], [4.77, 7.482, 16.98], [8.114, 0.383, 20.82], [1.703, 5.657, 22.483], [4.236, 2.151, 22.678], [6.998, 3.909, 24.435], [6.642, 2.239, 20.439], [4.558, 0.4, 24.491], [6.586, 9.376, 20.384], [8.429, 5.679, 19.038], [4.516, 2.513, 15.7], [7.838, 2.156, 18.78], [8.371, 0.405, 22.969], [3.004, 7.454, 20.798], [9.482, 5.655, 22.682], [6.997, 7.398, 24.431], [9.198, 0.471, 18.974], [8.368, 3.905, 22.963], [1.883, 2.189, 20.114], [5.704, 2.152, 24.068], [10.996, 7.12, 20.071], [6.958, 2.158, 22.485], [10.439, 9.446, 19.371], [1.747, 7.404, 24.445], [6.958, 9.148, 22.478], [3.119, 3.902, 22.962], [3.12, 0.401, 22.964], [2.929, 8.464, 16.127], [7.832, 9.254, 18.736], [2.578, 2.382, 18.357], [1.397, 4.392, 15.248], [7.675, 2.366, 14.61], [0.687, 0.489, 15.059], [5.218, 9.297, 18.827], [6.025, 4.379, 14.08], [6.746, 0.565, 16.384], [6.685, 2.457, 12.379], [6.261, 3.37, 16.828], [2.441, 4.188, 17.286], [3.698, 7.38, 14.382], [8.176, 7.123, 16.319], [5.635, 0.898, 14.461], [5.106, 3.474, 16.286], [3.143, 5.727, 18.759], [7.965, 6.016, 15.811], [1.516, 5.624, 15.105], [10.817, 1.502, 14.663], [5.772, 6.328, 14.869], [1.724, 6.403, 16.104]]}, "run_times": ["melt and quench of 2 cells with the learned potential PET-MAD, 64 runs (166 atoms): 2,106 to 6,745 s each on 4 vCPUs (AMD EPYC, Intel Xeon).", "r²SCAN relaxation, 125 runs (166 atoms): 161 to 999 s each on 16 vCPUs (AMD EPYC, Intel Xeon).", "HSE06 single point, 4 runs (166 atoms): 435 to 1,223 s each on 16 vCPUs (AMD EPYC, Intel Xeon)."]}